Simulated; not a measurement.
{"formula": "Y2RhCuAl4", "space_group": "Amm2", "property": "relaxed structure and formation energy", "method": {"name": "r²SCAN", "program": "dft", "known_error": "On alloys and other crystals with few anions or none in our tests, it missed measured formation enthalpies by 0.05 eV per atom and volumes by 1.5% on average. Its competing phases and elements may have used any of our builds. Put on one zero, their energies agreed within 0.13 meV per atom in nine of ten, but about one magnetic run in fifty ended in another state."}, "notes": ["A learned potential took the relaxation's first steps, and DFT finished it. No distortion of lower symmetry was looked for, except any that an order of spins or orbitals brings, so the crystal may be unstable against one.", "The hull is built from a list of measured and predicted phases of these elements, in the same method. Most of those were relaxed by a learned potential and then loosely by DFT, which in a few left the potential's cell as it was.", "In our tests the cohesive energies of 22 transition metals missed by 0.4 eV per atom on average, and a compound carries its elements' errors in proportion.", "The states at the Fermi level are averaged over about 0.1 eV.", "A label such as Y1 counts that element's sites, in the structure's order.", "The formation energy is relative to hcp Y (ferromagnetic in r²SCAN, unlike the real metal; the moments lower that metal by about 40 meV per Y atom), fcc Rh, fcc Cu and fcc Al.", "Our list of phases has no other structure of this formula, so none was compared."], "structure": {"cell": {"a": 6.93, "b": 4.139, "c": 10.322}, "sites": [["Y", "2a", 0, 0, 0], ["Y", "2b", 0.5, 0, 0.1292], ["Rh", "2a", 0, 0, 0.2768], ["Cu", "2b", 0.5, 0, 0.8497], ["Al", "4c", 0.196, 0, 0.7186], ["Al", "4c", 0.3071, 0, 0.4116]], "relaxed_in": "r²SCAN", "before_relaxation": {"source": "a calculated one from the Open Quantum Materials Database", "space_group": "Amm2", "cell": {"a": 6.948, "b": 4.156, "c": 10.266}, "sites": [["Y", "2a", 0, 0, 0], ["Y", "2b", 0.5, 0, 0.1302], ["Rh", "2a", 0, 0, 0.2777], ["Cu", "2b", 0.5, 0, 0.8492], ["Al", "4c", 0.1965, 0, 0.7161], ["Al", "4c", 0.3067, 0, 0.415]]}}, "values": {"formation_energy_eV_per_atom": -0.715, "energy_above_hull_meV_per_atom": 4, "cohesive_energy_eV_per_atom": 4.71, "band_gap_eV": 0.0, "states_at_fermi_level_per_eV_per_atom": 0.4, "unenhanced_sommerfeld_coefficient_mJ_per_K2_per_mol_of_atoms": 0.94, "density_g_per_cm3": 5.07, "volume_Å3_per_atom": 18.51, "magnetic_order": "none", "dimensions_of_bonding": 3, "is_polar": true, "nearest_neighbours_Å": {"Cu–Al": 2.5, "Rh–Al": 2.54, "Y–Rh": 2.86, "Y–Cu": 2.89}, "neighbours": {"Y1": "3 Rh (1 at 2.86 and 2 at 3.10 Å), 10 Al (4 at 3.11, 2 at 3.21 and 4 at 3.35 Å) and 2 Y at 3.71 Å", "Y2": "3 Cu (1 at 2.89 and 2 at 3.08 Å), 10 Al (4 at 3.09, 2 at 3.21 and 4 at 3.33 Å) and 2 Y at 3.71 Å", "Rh": "6 Al (2 at 2.54 and 4 at 2.55 Å) and 3 Y (1 at 2.86 and 2 at 3.10 Å)", "Cu": "6 Al (2 at 2.50 and 4 at 2.55 Å) and 3 Y (1 at 2.89 and 2 at 3.08 Å)", "Al1": "1 Cu at 2.50 Å, 2 Rh at 2.55 Å, 4 Al (1 at 2.72, 2 at 2.97 and 1 at 3.26 Å) and 5 Y (2 at 3.09, 1 at 3.21 and 2 at 3.35 Å)", "Al2": "1 Rh at 2.54 Å, 2 Cu at 2.55 Å, 4 Al (1 at 2.67, 2 at 2.97 and 1 at 3.26 Å) and 5 Y (2 at 3.11, 1 at 3.21 and 2 at 3.33 Å)"}, "lowest_mixture_of_other_formulas": [{"formula": "Y2Rh3Al9", "space_group": "Cmcm", "share_of_atoms": 0.438, "formation_energy_eV_per_atom": -0.894, "structure_is_from": "the Materials Project"}, {"formula": "YCuAl", "space_group": "P-62m", "share_of_atoms": 0.375, "formation_energy_eV_per_atom": -0.483, "structure_is_from": "the Materials Project"}, {"formula": "Y2RhAl3", "space_group": "P6_3/mmc", "share_of_atoms": 0.188, "formation_energy_eV_per_atom": -0.781, "structure_is_from": "Alexandria"}], "energy_above_that_mixture_meV_per_atom": 4}, "notes_on_the_results": {"notes": ["No lower state came from starting with parallel or opposed spins."]}, "run_times": {"relaxation_and_ground_state": ["The learned potential PET-MAD, first guess at the structure, which DFT may not use (8 atoms): 12 s on 4 vCPUs (AMD EPYC).", "r²SCAN single point, 9 runs (8 atoms): from 11 s (300 k-points, light settings) to 26 s (576 k-points) on 4 vCPUs (AMD EPYC), summing to 2.7 min.", "r²SCAN single point, 4 runs (16 atoms, spin-polarised, light settings): from 14 s (120 k-points) to 27 s (150 k-points) on 16 vCPUs (AMD EPYC), summing to 75 s.", "r²SCAN relaxation, 2 runs (8 atoms): 12 s (300 k-points, 6 steps) and 14 s (576 k-points, 4 steps) on 16 vCPUs (AMD EPYC).", "r²SCAN single point with band energies (8 atoms, 288 k-points, bands at 261 k-points): 10 s on 16 vCPUs (AMD EPYC).", "Together these used 41 vCPU-minutes."]}}